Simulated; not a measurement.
{"formula": "Zr3Mn3Ge2Si", "space_group": "P-62m", "property": "electric field gradients and quadrupole couplings", "method": {"name": "r²SCAN", "program": "dft", "known_error": "In our tests on 74 crystals, none a known magnet or with a U, 83 quadrupole couplings lay typically 10% from the measured ones, but small ones can be far off, and in four salts with nearly degenerate d orbitals Fe's Mössbauer splittings were mostly 1.6 to 3 times too large."}, "notes": ["The gradients are for atoms at rest. Vzz is the tensor's principal value of largest size. A coupling is the size of eQVzz/h, for the isotope's tabulated quadrupole moment Q (Stone, IAEA, INDC(NDS)-0833, 2021).", "The gradients are those of the magnetic state, whose order, uneven filling of the orbitals or slight distortion can give a site a gradient or an asymmetry that the structure's symmetry forbids. Where it makes a site's atoms differ, the largest is given. An NQR line leaves out the hyperfine field of that order, which would split it.", "The remaining notes are on the crystal's structure and ground state.", "r²SCAN can give a metal moments that are too large, or that the real one lacks, and can choose the wrong order.", "r²SCAN's large moments on Mn made several metals' volumes over 5% too large in our tests."], "caution": "Some of these results are doubtful; see the notes after them.", "values": {"sites": {"Zr": {"Vzz_1e21_V_per_m2": -1.84, "asymmetry": 0.36, "isotope": "91Zr", "quadrupole_coupling_size_MHz": 7.83, "highest_NQR_line_MHz": 2.29}, "Mn": {"Vzz_1e21_V_per_m2": 1.04, "asymmetry": 0.31, "Vzz_axis": "along c", "isotope": "55Mn", "quadrupole_coupling_size_MHz": 8.26, "highest_NQR_line_MHz": 2.43}, "Ge": {"Vzz_1e21_V_per_m2": -3.49, "asymmetry": 0.0, "isotope": "73Ge", "quadrupole_coupling_size_MHz": 16.5, "highest_NQR_line_MHz": 2.76}, "Si": {"Vzz_1e21_V_per_m2": -0.66, "asymmetry": 0.0}}}, "structure": {"cell": {"a": 6.766, "c": 3.806}, "sites": [["Zr", "3f", 0.4107, 0, 0], ["Mn", "3g", 0.762, 0, 0.5], ["Ge", "2d", "1/3", "2/3", 0.5], ["Si", "1a", 0, 0, 0]], "relaxed_in": "r²SCAN", "starting_structure": "a guess, made by putting other elements into another crystal's structure, and relaxing or resizing it with learned potentials"}, "ground_state": {"method": "r²SCAN", "program": "dft", "energy_above_hull_meV_per_atom": 0, "magnetic_order": "ferromagnetic"}, "notes_on_the_results": {"notes": ["By Löwdin's projections, Mn's d orbitals hold 5.68 electrons, and dxy + dx²−y² − (dxz + dyz)/2 − dz² is +0.02, with z along the axis of Vzz. These counts move charge from anions to cations, so they compare only between sites with like neighbours, and to about 0.03 electron. A positive imbalance makes Vzz more positive, but uneven p orbitals, which aren't counted, often outweigh it.", "At Zr, Ge and Si, a coarser mesh of k-points may change the gradient by up to a quarter, or by 0.04 × 10²¹ V/m² where it is small."]}, "run_times": {"this_property": ["r²SCAN single point with electric field gradients, 2 runs (9 atoms, spin-polarised): 44 s (1,700 k-points) and 70 s (3,168 k-points) on 16 vCPUs (AMD EPYC).", "r²SCAN single point (9 atoms, 832 k-points, spin-polarised): 2.3 min on 4 vCPUs (AMD EPYC).", "Together these used 40 vCPU-minutes."]}}